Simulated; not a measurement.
{"material": "amorphous SiO₂/largely crystalline HfO₂ with an oxide layer of 75% Sr and 25% Pr", "family": "dipole layers between amorphous silica and largely crystalline hafnia", "design": {"dopant": "Sr", "codopant": "Pr", "share": 25}, "added_cations_1e14_per_cm2": {"Pr": 1.81, "Sr": 5.44}, "method": "Learned potentials made this structure. NEP89 quenched the two films, and PET-MAD relaxed them, and then, with every mass set to 25 u, melted the middle of the stack at 5000 K, held it at 3200 K for 4.5 ps, cooled it to 1400 K in 9 ps and then to 100 K, and relaxed it. r²SCAN in our DFT code at 500 eV (PAW, Γ point, dipole correction) then relaxed it for up to 12 steps, towards 0.12 eV/Å. Atoms tagged 0 stayed where the potentials put them, and those tagged 2 moved as one body. The undoped stacks' and crystalline oxides' values were calculated beforehand in our DFT code, with the same PAW files. A threshold shift is the vacuum step of a blank, which is the same stack with a layer of HfO₂, less this stack's. The learned potential is poor for open 4f shells, so it melted La in place of Pr, and only the DFT relaxation tells the two apart. There Pr is trivalent, with its 4f electrons held in the core, so their levels are left out of the gap.", "check_against_measurements": "This method missed its check: for six elements, differences between mean shifts were 0.32 V off, where 0.25 was allowed and predicting no change gives 0.44. That supports a large change's direction, and not its size. The other quantities are unchecked. No measured shift was compared for Pr. Measured with Sr alone, in other stacks: the most negative of five caps of unknown dose (Kirsch et al., Applied Physics Letters, 2008), whose shifts were 0.25 to 0.6 V in size (Sivasubramani et al., VLSI Symposium 2007).", "limits": "There is no silicon channel, gate metal or fixed charge, and the layer was put at the interface by hand. The potentials have no explicit long-range electrostatics. PET-MAD's energies favour large dipoles more than r²SCAN's do, so it probably exaggerates differences between layers. The slab's free faces can set its gap. The melt's height is fixed by an assumed volume for each oxide, which the added thickness mostly repeats.", "note": "This is one small glass. Its step scatters from glass to glass by 0.6 to 1.2 V, depending on the layer, so only the mean of many is a prediction. A state's shares are as our DFT code divides it among the atoms, and another division would give other shares.", "caution": "Some of these results are doubtful; see the notes after them.", "zero_of_the_shifts": "The blank only adds HfO₂ to HfO₂, which should shift nothing, yet its vacuum step lies 0.26 ± 0.05 V from that of the stack with no layer, for an unknown cause. So the zero of these shifts is unsure by about that much, and those from the blank were mostly more negative than the measured ones.", "threshold_shift_of_all_cells_V": {"mean": -0.888, "standard_error": 0.077, "cells": 127, "mean_from_the_stack_with_no_layer": -0.621}, "r2SCAN": {"vacuum_step_hafnia_less_silica_eV": -1.572, "slab_gap_eV": 3.682, "highest_filled_state_shares": {"O": 0.94, "Si": 0.04, "Hf": 0.0, "Sr": 0.01, "Pr": 0.0}, "lowest_empty_state_shares": {"O": 0.4, "Si": 0.0, "Hf": 0.6, "Sr": 0.0, "Pr": 0.0}, "threshold_shift_V": 0.013, "largest_force_left_eV_per_angstrom": 0.545, "dopants": {"Pr": {"effective_coordination_number": 5.06, "oxygen_bond_angstrom": 2.423, "share_of_its_oxygens_on_Si": 0.67, "share_of_its_oxygens_on_Hf": 0.33}, "Sr": {"effective_coordination_number": 5.55, "oxygen_bond_angstrom": 2.536, "share_of_its_oxygens_on_Si": 0.52, "share_of_its_oxygens_on_Hf": 0.48}}, "Si_O_Si_bridges": 42, "oxygens_on_one_Si": 12, "O_O_bonds": 0}, "structure_from_the_learned_potentials": {"cell_angstrom": [10.5, 10.5, 29.0], "elements": "O O Si O O O O Si Si O O Si O O O Si O O Si Si Si O O Si O O O Si O O Si Si O O O O O Si Si O O O Si Si O O Si O O Si O O O O O O O O O Si O Si Si O O O O Si Si O O Si O Hf O Hf O Hf Hf O O Hf Hf O O O O Hf O O O O O O O Hf O Hf O Hf O Hf O O Hf O O Hf O O O Hf O Hf O O O O O Hf O O O Hf O O O O Hf Hf O Hf Hf Hf O O O Hf O O O O O Hf Sr Sr O O Sr O O Sr Pr Sr Sr O O O Pr O O", "tags": "01110100010100111001001000001100110001001010111011101010000110101111011111221112112122221122211211111212211122222222111112111212122112122221122211111111111111111", "positions_angstrom": [[2.293, 9.936, 7.153], [7.785, 0.428, 9.88], [5.606, 6.047, 12.362], [5.512, 6.394, 10.763], [10.026, 10.475, 7.359], [9.941, 0.026, 14.275], [7.614, 9.796, 6.05], [3.198, 8.731, 6.559], [0.568, 2.601, 8.626], [2.874, 5.246, 10.734], [9.346, 1.275, 5.262], [3.823, 1.372, 11.16], [1.461, 1.271, 8.634], [9.196, 4.045, 5.393], [3.558, 2.695, 10.184], [6.801, 6.246, 9.682], [0.536, 9.278, 12.136], [6.15, 9.936, 8.205], [1.002, 10.329, 8.053], [7.563, 4.095, 11.478], [3.392, 6.002, 7.435], [3.493, 7.612, 7.712], [8.463, 9.015, 12.743], [0.441, 7.893, 5.759], [5.853, 1.203, 6.244], [0.282, 7.858, 7.4], [1.754, 5.787, 7.502], [6.083, 5.442, 6.701], [7.86, 7.926, 15.136], [5.124, 0.549, 10.573], [0.398, 6.431, 8.211], [9.341, 2.633, 6.182], [6.284, 4.54, 12.411], [3.904, 2.037, 12.617], [2.081, 8.043, 5.487], [0.166, 2.857, 7.084], [4.703, 9.292, 6.077], [2.99, 4.067, 9.584], [6.062, 10.117, 6.589], [10.09, 9.16, 5.178], [2.808, 3.358, 15.882], [6.029, 2.026, 8.704], [7.216, 8.509, 13.764], [9.2, 10.286, 5.953], [0.897, 9.501, 9.474], [1.43, 3.803, 9.229], [1.656, 9.452, 10.905], [9.614, 5.577, 7.615], [8.863, 4.542, 12.304], [1.548, 2.281, 15.41], [9.752, 2.34, 9.591], [6.267, 6.156, 8.144], [1.204, 6.121, 12.391], [4.55, 5.86, 6.234], [2.621, 0.227, 11.143], [10.116, 6.56, 5.247], [7.469, 5.895, 5.928], [5.995, 3.833, 6.705], [8.076, 2.392, 7.162], [6.243, 0.565, 9.386], [6.618, 7.186, 12.998], [9.087, 5.544, 6.038], [8.72, 1.549, 10.573], [3.85, 4.76, 8.405], [9.569, 0.844, 11.751], [2.459, 8.015, 10.957], [7.933, 7.288, 9.987], [1.835, 6.514, 10.986], [6.465, 2.39, 7.187], [7.385, 4.725, 10.008], [0.621, 6.515, 9.818], [9.715, 10.105, 12.768], [6.586, 4.555, 20.02], [8.376, 0.738, 19.606], [4.845, 0.516, 21.813], [8.337, 1.778, 23.392], [4.683, 7.461, 18.601], [1.179, 5.817, 19.686], [3.049, 3.634, 17.902], [6.583, 2.929, 23.821], [1.254, 4.722, 18.045], [6.556, 8.462, 18.78], [10.083, 4.364, 22.29], [0.244, 2.494, 16.381], [4.844, 5.766, 21.807], [10.09, 0.488, 23.766], [1.334, 0.522, 21.808], [4.839, 7.026, 23.389], [1.697, 2.304, 18.725], [10.145, 7.906, 16.639], [10.093, 8.179, 23.819], [8.34, 8.494, 22.006], [4.842, 8.493, 22.0], [6.612, 9.851, 20.234], [4.646, 4.91, 17.806], [4.838, 1.778, 23.392], [6.705, 1.816, 19.669], [4.992, 5.759, 19.672], [8.347, 9.553, 18.293], [8.671, 6.311, 16.177], [3.299, 8.327, 16.268], [1.335, 1.779, 23.391], [1.31, 9.947, 18.013], [1.334, 3.246, 21.999], [1.336, 7.029, 23.386], [3.126, 10.179, 20.037], [2.294, 0.862, 15.331], [10.199, 3.136, 18.284], [6.594, 0.488, 23.764], [4.837, 3.24, 21.997], [3.086, 5.736, 23.751], [10.09, 9.616, 22.292], [8.333, 5.772, 21.809], [3.086, 4.359, 22.287], [8.334, 3.245, 22.001], [1.328, 5.769, 21.806], [7.156, 5.145, 15.652], [3.102, 4.844, 20.047], [7.036, 2.085, 15.354], [10.312, 8.554, 18.452], [6.631, 7.078, 20.201], [3.087, 8.176, 23.817], [4.336, 2.18, 18.408], [5.03, 0.788, 19.643], [10.061, 4.528, 20.156], [6.588, 5.736, 23.765], [8.83, 4.674, 17.902], [6.587, 8.178, 23.822], [3.224, 8.837, 18.101], [6.593, 9.612, 22.295], [8.345, 0.521, 21.81], [1.263, 0.647, 19.711], [8.268, 5.765, 19.603], [6.586, 4.363, 22.291], [10.066, 1.85, 19.924], [10.085, 2.93, 23.819], [3.087, 0.487, 23.759], [8.339, 7.026, 23.393], [3.086, 2.928, 23.817], [1.812, 7.564, 18.917], [10.162, 9.838, 20.154], [1.339, 8.496, 21.995], [10.084, 5.738, 23.761], [3.09, 9.612, 22.292], [6.67, 3.297, 17.483], [5.108, 6.514, 15.758], [8.661, 1.797, 17.873], [4.322, 5.923, 13.343], [8.218, 0.111, 15.984], [9.89, 5.311, 15.068], [5.113, 9.927, 18.103], [1.307, 9.162, 15.187], [8.856, 3.457, 14.474], [4.865, 1.08, 14.665], [9.326, 6.842, 11.801], [7.605, 6.938, 17.931], [7.634, 2.489, 11.329], [6.239, 9.681, 14.184], [2.591, 4.242, 13.157], [1.03, 2.89, 13.974], [9.911, 7.007, 19.647]]}, "structure_after_r2SCAN": {"cell_angstrom": [10.5, 10.5, 29.0], "elements": "O O Si O O O O Si Si O O Si O O O Si O O Si Si Si O O Si O O O Si O O Si Si O O O O O Si Si O O O Si Si O O Si O O Si O O O O O O O O O Si O Si Si O O O O Si Si O O Si O Hf O Hf O Hf Hf O O Hf Hf O O O O Hf O O O O O O O Hf O Hf O Hf O Hf O O Hf O O Hf O O O Hf O Hf O O O O O Hf O O O Hf O O O O Hf Hf O Hf Hf Hf O O O Hf O O O O O Hf Sr Sr O O Sr O O Sr Pr Sr Sr O O O Pr O O", "tags": "01110100010100111001001000001100110001001010111011101010000110101111011111221112112122221122211211111212211122222222111112111212122112122221122211111111111111111", "positions_angstrom": [[2.293, 9.936, 7.153], [7.868, 0.433, 9.839], [5.785, 6.093, 12.301], [5.644, 6.443, 10.726], [10.026, 10.475, 7.359], [10.444, -0.013, 14.139], [7.614, 9.796, 6.05], [3.198, 8.731, 6.559], [0.568, 2.601, 8.626], [2.894, 5.213, 10.789], [9.346, 1.275, 5.262], [3.968, 1.42, 11.112], [1.461, 1.271, 8.634], [9.196, 4.045, 5.393], [3.653, 2.661, 10.065], [6.898, 6.182, 9.632], [0.831, 9.275, 12.014], [6.15, 9.936, 8.205], [1.002, 10.329, 8.053], [7.681, 4.063, 11.413], [3.392, 6.002, 7.435], [3.493, 7.612, 7.712], [8.783, 9.035, 12.608], [0.441, 7.893, 5.759], [5.853, 1.203, 6.244], [0.282, 7.858, 7.4], [1.754, 5.787, 7.502], [6.083, 5.442, 6.701], [8.508, 7.683, 14.867], [5.26, 0.521, 10.591], [0.398, 6.431, 8.211], [9.341, 2.633, 6.182], [6.498, 4.618, 12.388], [4.182, 2.074, 12.53], [2.081, 8.043, 5.487], [0.166, 2.857, 7.084], [4.703, 9.292, 6.077], [3.016, 4.05, 9.608], [6.062, 10.117, 6.589], [10.09, 9.16, 5.178], [3.467, 3.189, 15.472], [6.029, 2.026, 8.704], [7.654, 8.427, 13.686], [9.2, 10.286, 5.953], [0.954, 9.479, 9.439], [1.458, 3.786, 9.234], [1.884, 9.464, 10.76], [9.614, 5.577, 7.615], [9.084, 4.483, 12.072], [2.24, 2.04, 15.021], [9.751, 2.373, 9.579], [6.267, 6.156, 8.144], [1.385, 6.476, 12.371], [4.55, 5.86, 6.234], [2.78, 0.261, 11.024], [10.116, 6.56, 5.247], [7.469, 5.895, 5.928], [5.995, 3.833, 6.705], [8.076, 2.392, 7.162], [6.312, 0.565, 9.372], [6.886, 7.186, 12.93], [9.087, 5.544, 6.038], [8.792, 1.53, 10.571], [3.85, 4.76, 8.405], [9.736, 0.866, 11.711], [2.711, 8.041, 10.715], [8.126, 7.131, 9.879], [1.996, 6.592, 10.907], [6.465, 2.39, 7.187], [7.366, 4.613, 9.938], [0.72, 6.532, 9.804], [10.055, 10.092, 12.659], [7.496, 4.431, 19.575], [9.256, 0.596, 19.218], [5.765, 0.398, 21.387], [9.257, 1.66, 22.966], [5.586, 7.302, 18.132], [2.099, 5.695, 19.261], [3.906, 3.463, 17.473], [7.503, 2.811, 23.395], [2.153, 4.602, 17.617], [7.454, 8.307, 18.361], [11.003, 4.245, 21.864], [1.079, 2.236, 16.14], [5.764, 5.648, 21.382], [11.01, 0.369, 23.34], [2.253, 0.403, 21.383], [5.759, 6.907, 22.964], [2.612, 2.215, 18.428], [11.018, 7.716, 16.21], [11.012, 8.06, 23.393], [9.26, 8.376, 21.58], [5.762, 8.374, 21.575], [7.503, 9.706, 19.804], [5.514, 4.738, 17.384], [5.758, 1.66, 22.966], [7.562, 1.668, 19.296], [5.889, 5.618, 19.242], [9.263, 9.392, 17.917], [9.638, 6.084, 15.794], [4.037, 8.128, 15.847], [2.254, 1.66, 22.965], [2.208, 9.813, 17.6], [2.254, 3.127, 21.574], [2.256, 6.911, 22.96], [4.037, 10.048, 19.62], [3.013, 0.651, 14.924], [11.083, 2.992, 17.939], [7.513, 0.37, 23.338], [5.757, 3.122, 21.572], [4.006, 5.618, 23.326], [11.01, 9.497, 21.867], [9.252, 5.653, 21.383], [4.005, 4.241, 21.861], [9.254, 3.126, 21.576], [2.248, 5.651, 21.38], [8.176, 4.91, 15.208], [4.014, 4.722, 19.635], [7.766, 2.008, 14.991], [11.212, 8.43, 18.01], [7.532, 6.948, 19.786], [4.007, 8.058, 23.392], [5.221, 1.992, 17.888], [5.91, 0.631, 19.189], [10.97, 4.404, 19.738], [7.508, 5.618, 23.339], [9.772, 4.575, 17.468], [7.507, 8.06, 23.397], [4.097, 8.699, 17.635], [7.512, 9.493, 21.869], [9.265, 0.402, 21.385], [2.169, 0.499, 19.302], [9.185, 5.649, 19.185], [7.506, 4.245, 21.866], [10.962, 1.686, 19.543], [11.004, 2.812, 23.393], [4.007, 0.368, 23.334], [9.258, 6.908, 22.968], [4.006, 2.809, 23.391], [2.726, 7.433, 18.501], [11.081, 9.683, 19.738], [2.259, 8.377, 21.57], [11.003, 5.619, 23.336], [4.01, 9.493, 21.866], [7.535, 3.172, 17.131], [5.984, 6.388, 15.484], [9.475, 1.712, 17.545], [4.543, 6.035, 13.324], [8.735, 0.012, 15.762], [10.969, 5.12, 14.648], [6.027, 9.765, 17.661], [2.042, 9.0, 14.652], [9.541, 3.222, 14.077], [5.484, 1.189, 14.313], [9.496, 6.815, 11.696], [8.51, 6.761, 17.51], [7.724, 2.445, 11.396], [6.742, 9.572, 14.276], [2.486, 4.718, 13.48], [1.5, 2.642, 13.692], [10.827, 6.878, 19.203]]}, "notes_on_the_results": {"known_limit": "Where our DFT code holds a lanthanide's 4f shell in the core, it uses pslibrary's PAW files with an added f projector. That projector was set by agreement with VASP, so a repeat in VASP isn't wholly independent. "}, "run_times": ["melt and quench of 2 cells with the learned potential PET-MAD, 64 runs (161 atoms): 2,069 to 5,123 s each on 4 vCPUs (AMD EPYC, Intel Xeon).", "r²SCAN relaxation in our DFT code, 127 runs (161 atoms): 134 to 1,292 s each on 16 vCPUs (AMD EPYC, Intel Xeon).", "HSE06 single point in our DFT code, 4 runs (161 atoms): 418 to 782 s each on 16 vCPUs (AMD EPYC, Intel Xeon)."]}